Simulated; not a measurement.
{"formula": "ZnS2", "space_group": "Pa-3", "property": "the gap and the moments in a hybrid functional", "method": {"name": "a hybrid functional, starting from the crystal as relaxed in r²SCAN", "program": "dft", "settings": {"hybrid": "B3LYP"}, "run_in": "B3LYP", "as_run": ["The DFT code calculated the crystal as relaxed in r²SCAN, with no atom moved, in B3LYP, which has 20% exact exchange at every range, with parameters fitted to molecules."], "in_general": "Bands and any moments are made self-consistent in the hybrid from the ground state's magnetic order, with atoms held and without spin–orbit coupling. The less a crystal screens, the more exact exchange it needs. In our tests against 125 nonmagnetic solids' measured gaps, HSE06 was mostly nearer where PBE0 gave under 5 eV, which averaged 0.5 too wide. PBE0 was nearer above. Beyond 6.5 eV both fell short. The DFT code gives the levels and the moments, and our own scripts find the band edges among them."}, "notes": ["The DFT code calculated the crystal as relaxed in r²SCAN, with no atom moved, in B3LYP, which has 20% exact exchange at every range, with parameters fitted to molecules."], "values": {"band_gap_by_B3LYP_in_eV": 2.9}, "structure": {"cell": {"a": 5.949}, "sites": [["Zn", "4a", 0, 0, 0], ["S", "8c", 0.3994, 0.3994, 0.3994]], "relaxed_in": "r²SCAN", "starting_structure": "a calculated one from the Materials Project"}, "notes_on_the_results": {"notes": ["Band gap (B3LYP): 2.90 eV, indirect, from Γ to a point near k = (0.23, 0.23, 0.23). The least direct gap is 3.32 eV, at Γ. r²SCAN's own gap is 1.81 eV, and its least direct gap is 2.01 eV. Here k is in the reciprocal axes of the conventional cell."]}, "run_times": {"this_calculation": ["B3LYP single point with band energies (12 atoms, 54 k-points, bands at 3 k-points): 23 s on 16 vCPUs (AMD EPYC)."]}}